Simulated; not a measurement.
{"material": "amorphous SiO₂/largely crystalline HfO₂ with an oxide layer of 50% Al and 50% B", "family": "dipole layers between amorphous silica and largely crystalline hafnia", "design": {"dopant": "Al", "codopant": "B", "share": 50}, "added_cations_1e14_per_cm2": {"Al": 3.63, "B": 3.63}, "method": "Learned potentials made this structure. NEP89 quenched the two films, and PET-MAD relaxed them, and then, with every mass set to 25 u, melted the middle of the stack at 5000 K, held it at 3200 K for 4.5 ps, cooled it to 1400 K in 9 ps and then to 100 K, and relaxed it. r²SCAN in our DFT code at 500 eV (PAW, Γ point, dipole correction) then relaxed it for up to 12 steps, towards 0.12 eV/Å. Atoms tagged 0 stayed where the potentials put them, and those tagged 2 moved as one body. The undoped stacks' and crystalline oxides' values were calculated beforehand in our DFT code, with the same PAW files. A threshold shift is the vacuum step of a blank, which is the same stack with a layer of HfO₂, less this stack's.", "check_against_measurements": {"summary": "This method missed its check against measured shifts twice. At first, against the stack with no layer, only three of La, Al, Y, Mg and Sc had the right sign, where four were asked. The blank was brought in after that, and Ti, Ta, Sr and three lanthanides were tried, the last with Y standing in for them in the melt. Differences between layers were then 0.32 V off (root mean square), where 0.25 was allowed and predicting no change gives 0.44. Against the blank, ten of the 11 shifts were too negative, and two of the three measured as positive weren't reproduced. The most negative shift was about twice the largest reported for it, and for the four new elements with negative measured shifts, differences were no better than predicting none. So the check supports a large change's direction, and not its size. Most measured doses are unknown, and two values are inferred from abstracts. The other elements, and the gap, thickness and energy, are unchecked.", "properties": {"threshold shift": {"bar": "missed, with differences between layers 0.32 V off, where 0.25 was allowed and predicting no change gives 0.44, and two of three measured positive shifts not reproduced", "least_change_taken_as_resolved": "0.75 V"}}}, "limits": "There is no silicon channel, gate metal or fixed charge, and the layer was put at the interface by hand. The potentials have no explicit long-range electrostatics. PET-MAD's energies favour large dipoles more than r²SCAN's do, so it probably exaggerates differences between layers. The slab's free faces can set its gap. The melt's height is fixed by an assumed volume for each oxide, which the added thickness mostly repeats.", "zero_of_the_shifts": "The blank only adds HfO₂ to HfO₂, which should shift nothing, yet its vacuum step lies 0.26 ± 0.05 V from that of the stack with no layer, for an unknown cause. So the zero of these shifts is unsure by about that much, and those from the blank were mostly more negative than the measured ones.", "cells": 128, "threshold_shift_V": {"mean": 0.003, "standard_error": 0.094}, "added_thickness_angstrom": {"mean": 2.056, "standard_error": 0.022}, "slab_gap_r2SCAN_plus_HSE06_opening_eV": {"mean": 4.957, "standard_error": 0.057}, "energy_per_cation_from_crystalline_oxide_eV": {"mean": 0.246, "standard_error": 0.033}, "single_cells_shifts_V": [0.46, 0.67, 0.6, -3.86, 1.87, -0.09, -0.18, -2.24, 0.81, -1.44, -1.37, -2.02, -1.28, 0.26, -0.45, 0.39, 0.32, -0.3, 1.45, 0.56, -0.72, 1.01, 1.15, -0.35, -0.06, 1.33, -1.14, -1.47, 0.45, 0.53, 0.03, -0.87, -1.29, 0.09, 2.49, 0.07, 0.17, -0.07, -0.68, -0.76, 0.65, -0.06, -0.56, 0.55, -0.75, 2.0, 1.2, 0.47, -0.87, -2.2, 0.67, -2.5, 0.79, 0.91, 0.56, 0.71, 0.13, -0.67, 1.57, -1.63, 0.33, 1.48, -0.1, 1.25, 0.57, -1.57, 1.48, -0.39, 0.19, 0.17, -0.68, 1.71, 1.97, 0.96, -0.95, -0.71, 0.2, 0.09, -1.62, -0.72, -0.23, -1.99, 0.63, -0.23, -0.8, 0.55, 0.69, -0.77, 0.18, 0.1, -2.21, -0.98, 1.59, 0.95, 0.92, -1.14, 1.4, -0.37, -0.36, 0.35, -0.22, 0.09, 0.94, 0.69, -0.15, 1.13, -0.51, -0.53, 1.08, 0.27, -0.4, -0.04, -0.81, 0.73, 1.82, -0.39, 0.74, -0.59, -1.07, 1.41, 0.21, 0.34, 1.47, -1.19, -0.35, -0.41, -0.89, 0.02], "report": "Means over 128 cells, each ± its standard error. Learned potentials melted, quenched and relaxed them, and r²SCAN relaxed their middles further.\nThreshold shift from the blank: +0.00 ± 0.09 V. Single cells scatter by 1.06 V, with quartiles of −0.69, +0.09 and +0.69 V.\nThat is a dipole of +0.00 ± 0.03 D for each added cation, counted positive where the hafnia's side is positive.\nFrom the stack with no layer, the shift would be +0.27 ± 0.10 V. The check against measurements didn't settle which zero is better.\nFormal ionic charges on the same atoms, with no electronic screening, would give −0.17 ± 0.31 V from the blank.\nIn 4 of the cells, HSE06 at fixed atoms moves the shift by +0.01 ± 0.03 V. That isn't included.\nMeasured with Al alone, in other stacks: +40 mV for each 10¹⁴/cm² (Suarez-Segovia et al., IEEE Electron Device Letters), and +0.12 V for 0.56 nm of its oxide (Zheng et al., IEEE Transactions on Electron Devices, 2022).\nNo measured shift was compared for B.\nAl: effective coordination number 4.0, with Al–O bonds of 1.78 Å. Of its oxygens, 31% also bind Si and 60% Hf. Its depths have a standard deviation of 1.8 Å.\nB: effective coordination number 3.0, with B–O bonds of 1.37 Å. Of its oxygens, 24% also bind Si and 57% Hf. Its depths have a standard deviation of 1.7 Å.\nAgainst the stack with no layer, Si–O–Si bridges change by −0.6 ± 0.2 a cell, and oxygens on just one Si by +1.2 ± 0.4. Against the blank, whose HfO₂ itself opens about two bridges, they change by +1.4 ± 0.2 and −2.9 ± 0.4.\nThickness added to the stack with no layer: +2.06 ± 0.02 Å. The melt was held 1.99 Å taller, by an assumed 27.4 Å³ for each added cation with its oxygen, so this thickness mostly repeats an input.\nGap of the whole slab: 4.96 ± 0.06 eV, against 5.09 in the blank. It is r²SCAN's mean of 3.90 eV, plus the 1.06 eV that HSE06 adds in 4 of the cells.\nIn r²SCAN the highest filled state lies 95% on O, with 29% in the two unmelted outer layers. In r²SCAN the lowest empty state lies 53% on Hf, 42% on O, with 68% in the two unmelted outer layers. A state's shares are as our DFT code divides it among the atoms, and another division would give other shares.\nEnergy to take in a cation from Al₂O₃ (space group 167, relaxed in r²SCAN in VASP) and B₂O₃ (space group 152, relaxed in r²SCAN in VASP): +0.25 ± 0.03 eV. It includes what the fast quench leaves in the glass.\nr²SCAN's root mean square force on the melted atoms was 0.20 eV/Å before it relaxed them. The largest force left in a cell has a median of 0.09 eV/Å, and is at most 2.52.", "run_times": ["melt and quench of 2 cells with the learned potential PET-MAD, 64 runs (164 atoms): 2,103 to 6,297 s each on 4 vCPUs (AMD EPYC, Intel Xeon).", "r²SCAN relaxation in our DFT code, 128 runs (164 atoms): 118 to 925 s each on 16 vCPUs (AMD EPYC, Intel Xeon).", "HSE06 single point in our DFT code, 4 runs (164 atoms): 369 to 558 s each on 16 vCPUs (AMD EPYC)."]}